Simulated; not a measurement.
{"formula": "CeFe2Ge2", "space_group": "I4/mmm", "property": "magnetic ground state among collinear orders", "method": {"name": "r²SCAN", "program": "dft", "known_error": "On compounds of Ce, Yb and the actinides in our tests, it told rightly whether a magnet has a net moment or is an antiferromagnet in 29 of 41, and gave moments to 30 of 43 that have no magnetic order."}, "notes": ["The moments are spins alone, and a site's is that within a sphere whose radius is about 0.4 of its atom's shortest bond.", "The polarisation is averaged over about 0.1 eV.", "Moments that are too large can reverse the polarisation's sign, as they do in iron.", "r²SCAN leaves the 4f electron of trivalent Ce at the Fermi level, which can make an insulator a metal. A partly filled 4f shell has several states in r²SCAN, and a calculation can end in one that is up to 0.1 eV per atom above the lowest. r²SCAN puts the magnetic metals Cr, Fe and Co too low in energy beside many of their compounds, so one that has been made can seem unstable, most of all where that element is among its competing phases.", "In our tests r²SCAN made most magnetic metals' net moments too large, a few by over half. A weak moment can be several times too large, and even a large one may not be real.", "The moment on Ce is the spin alone, without the orbital moment, which opposes the spin and is usually larger."], "caution": "Some of these results are doubtful; see the notes after them.", "structure": {"cell": {"a": 3.998, "c": 11.011}, "sites": [["Ce", "2a", 0, 0, 0], ["Fe", "4d", 0, 0.5, 0.25], ["Ge", "4e", 0, 0, 0.3825]], "relaxed_in": "r²SCAN", "starting_structure": "a calculated one from the Materials Project"}, "values": {"magnetic_order": "ferromagnetic", "kind_of_order_is_decided_in_this_method": true, "net_moment_μB_per_formula_unit": 6.22, "magnetisation_T": 0.82, "site_moments_μB": {"Ce": 0.77, "Fe": 2.83, "Ge": -0.05}, "spin_polarisation_at_fermi_level_percent": 13, "list_of_orders": [{"order": "parallel spins", "energy_meV_per_magnetic_atom": 0}, {"order": "spins opposed in none of the Fe–Fe pairs at 2.83 Å, all at 5.51 Å and half of the Ce–Fe pairs at 3.40 Å", "energy_meV_per_magnetic_atom": 30}, {"order": "Ce opposed to Fe (spins opposed in none of the Fe–Fe pairs at 2.83 Å, none at 5.51 Å and all of the Ce–Fe pairs at 3.40 Å)", "energy_meV_per_magnetic_atom": 52}, {"order": "spins opposed in all of the Fe–Fe pairs at 2.83 Å, none at 5.51 Å and half of the Ce–Fe pairs at 3.40 Å", "energy_meV_per_magnetic_atom": 142}]}, "ground_state": {"method": "r²SCAN", "program": "dft", "energy_above_hull_meV_per_atom": 2}, "notes_on_the_results": {"notes": ["By their coarse meshes of k-points, the list's energies can be several meV off.", "This is the lowest state found from ten collinear starts. The list's distances and energies, per Ce or Fe atom, are from rougher runs with fewer k-points, on the structure relaxed from parallel spins. With the two compared states relaxed and with the full k-points, the best other state lies 28 meV per Ce or Fe atom higher. The list leaves out further states, from +103 up."]}}